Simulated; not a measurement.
{"formula": "CaAgScS3", "space_group": "P2_1/m", "property": "point defect", "of": {"defect": "Sc on Ca's site"}, "method": {"name": "r²SCAN supercell at one k-point, searched from several starting structures in PBEsol, corrected for its size, and set against HSE06's band edges", "program": "VASP 6.6.1, with our DFT code for the band edges and the permittivity, and pydefect 0.10.1 for the correction"}, "notes": ["Charges from +2 to −1 were calculated, in a supercell of 48 atoms whose images lie 10.0 Å apart. There, at one mean-value k-point, away from Γ, VASP relaxed 14 defect structures with PBEsol, and then, with r²SCAN, the best at each charge that the defect held. A relaxation stops, often at its first step in the second functional, once it is predicted to gain under 4 meV more in the first or 8 meV in the second, and that gain is counted. One that runs out of steps may have up to 50 meV left. The size correction (after Kumagai and Oba) uses a static permittivity of 16 to 30 by axis.", "The remaining notes are on the crystal's structure and ground state.", "r²SCAN puts Cu's and Ag's filled d levels too high, so such a compound's gap is typically 0.6 to 1.1 eV too narrow, and can close."], "caution": "Some of these results are doubtful; see the notes after them.", "values": {"host_band_gap_eV": 1.56, "stable_charges": [1, 0], "transition_levels": [{"charges": "+1/0", "above_valence_band_eV": 1.54, "below_conduction_band_eV": 0.02, "kind": "shallow donor"}], "formation_energy_with_fermi_level_at_valence_band_top_eV": {"+2": 0.74, "+1": 0.29, "0": 1.83}, "formation_energy_with_fermi_level_in_mid_gap_eV": 1.07, "growth_for_these_energies": {"favours_the_defect": "most", "chemical_potentials_from_elements_at_0_K_eV": {"Sc": -4.9, "Ca": -4.52}, "in_equilibrium_with": ["the phases into which the crystal would decompose, in its place", "elemental Ag", "solid CaS from the Materials Project", "solid AgScS₂ from the Materials Project", "solid CaSc₂S₄ from the Materials Project"]}, "opposite_growth": {"chemical_potentials_from_elements_at_0_K_eV": {"Sc": -5.47, "Ca": -4.89}, "in_equilibrium_with": ["the phases into which the crystal would decompose, in its place", "solid CaS from the Materials Project", "solid AgScS₂ from the Materials Project", "solid AgS₂ (structure by analogy)", "solid Ag₂S from the Materials Project"], "adds_to_formation_energy_eV": 0.2}}, "structure": {"cell": {"a": 7.275, "b": 3.821, "c": 9.247, "beta": 106.5}, "sites": [["Ag", "2e", 0.112, 0.25, 0.0909], ["Ca", "2e", 0.26, 0.25, 0.7899], ["Sc", "2e", 0.6886, 0.25, 0.6536], ["S", "2e", 0.0659, 0.25, 0.3445], ["S", "2e", 0.567, 0.25, 0.3654], ["S", "2e", 0.6905, 0.25, 0.9583]], "relaxed_in": "r²SCAN", "starting_structure": "a calculated one from the Open Quantum Materials Database"}, "ground_state": {"method": "r²SCAN", "program": "our DFT code", "energy_above_hull_meV_per_atom": 80, "magnetic_order": "none"}, "notes_on_the_results": {"notes": ["Aligned by the mean electrostatic potential, HSE06's valence-band top lies 0.38 eV below r²SCAN's, and its conduction-band bottom 0.25 eV above r²SCAN's, whose gap is 0.93 eV with the supercell's settings. Unless it is said below, a deep level stays put while those edges move, so its depth changes by that edge's shift.", "The level (+1/0) is shallow: no deeper state of its electron was found by a search that began in PBEsol, and a hydrogen-like model with a calculated band mass of 0.58 free-electron masses binds it by roughly 0.018 eV.", "At a charge of +1, it has 5 S at 2.46 to 2.59 Å, where Ca had 7 S at 2.89 to 3.08 Å and 1 Ag at 3.26 Å (of which 1 Ag is now 4.24 Å away and 3 S are now 4.26 Å away), and lies 1.4 Å off the site.", "These energies put the crystal 80 meV per atom above its competing phases of other formulas, so it is taken as level with them, which narrows the chemical potentials' range or fixes them.", "Where Sc has a partly filled d or f shell, its levels are less sure, since r²SCAN misplaces such a shell. At a charge of −1 the extra electrons spread widely from each of the search's usual starting structures that settled in PBEsol, whose conduction band lies too low. So four distorted starting structures were relaxed again at a k-point where that band lies 0.39 eV higher. None gave a settled structure with those electrons localised in the gap. A DX centre isn't ruled out.", "No growth is in equilibrium with so unstable a crystal. Its own atoms' chemical potentials are on average 0.08 eV higher than those that are used, and one element's may be many times that, which would shift the formation energies, but not the levels.", "At a charge of +2, where it isn't stable, the last carriers may be the band's own, which only so small a cell holds near the defect. Only the nearest neighbours are listed, so longer bonds may be left out."], "on_the_method": {"known_error": "This sort of defect wasn't checked systematically, but donors' levels deeper than 0.1 eV were 0.4 eV from measured ones on average, and anion vacancies' 0.6 eV; formation energies were 0.5 eV off for Schottky and Frenkel pairs, nearly all in halides, and a like calculation of neutral oxygen vacancies was 0.8 eV off."}}, "run_times": {"this_property": ["Our DFT code, r²SCAN single point (12 atoms, 36 k-points): 8 s on 4 vCPUs (AMD EPYC).", "Our DFT code, HSE06 single point with band energies (12 atoms, 70 k-points, bands at 2 k-points): 2.1 min on 16 vCPUs (AMD EPYC).", "Our DFT code, r²SCAN single point with band energies (12 atoms, 80 k-points, bands at 4 k-points): 8 s on 4 vCPUs (AMD EPYC).", "Our DFT code, r²SCAN DFPT Γ-point phonons, permittivity and Born charges with their ground state (12 atoms, 96 k-points, further k-points of its own for the field's response): 1.7 min on 16 vCPUs (AMD EPYC).", "pydefect, finite-size charge corrections, 13 runs: 2 to 3 s each on 4 vCPUs (AMD EPYC), summing to 38 s.", "Its runs, timed or not, include those on the perfect crystal, and any on an element, but not those behind its hull of competing phases."]}}